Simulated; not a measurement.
{"formula": "TiSi2O6", "space_group": "C2/c", "property": "point defect", "of": {"defect": "Nd on Ti's site"}, "method": {"name": "r²SCAN supercell at one k-point, searched from several starting structures in PBEsol, corrected for its size, and set against HSE06's band edges, with the 4f electrons of Nd held in the core, as many as Nd³⁺ has", "program": "VASP 6.6.1, with our DFT code for the band edges and the permittivity, and pydefect 0.10.1 for the correction", "known_error": "This sort of defect wasn't checked systematically, but donors' levels deeper than 0.1 eV were 0.4 eV from measured ones on average, and anion vacancies' 0.6 eV; any level at which the 4f shell of Nd gains or loses an electron is missing, and so is any charge that needs one, and localised holes were up to 0.8 eV too deep; formation energies were 0.5 eV off for Schottky and Frenkel pairs, nearly all in halides, and a like calculation of neutral oxygen vacancies was 0.8 eV off."}, "notes": ["Charges from +1 to −1 were calculated, in a supercell of 72 atoms whose images lie 9.6 Å apart. There, at one mean-value k-point, away from Γ, VASP relaxed ten defect structures with PBEsol, and then, with r²SCAN, the best at each charge that the defect held. A relaxation stops, often at its first step in the second functional, once it is predicted to gain under 4 meV more in the first or 8 meV in the second, and that gain is counted. One that runs out of steps may have up to 50 meV left. The size correction (after Kumagai and Oba) uses a static permittivity of 7.9 to 10.0 by axis.", "The 4f electrons of Nd are held in the core, so any band edge, level or trapping that they would bring is left out.", "Only the nearest neighbours are listed, so longer bonds may be left out. In such a compound of Ti, HSE06's gap may be too wide as well as too narrow, and the levels' depths err with it. The edges' error also passes into the formation energies of charged states, and of those with a shallow or localised carrier.", "The remaining notes are on the crystal's structure and ground state.", "In a wide-gap oxide of Ti, V, Nb, Ta, Mo or W, the gap in r²SCAN is typically 0 to 15% below the measured edge of absorption, by our tests."], "caution": "Some of these results are doubtful; see the notes after them.", "values": {"host_band_gap_eV": 5.21, "stable_charges": [0, -1], "further_charges_may_be_stable": true, "transition_levels": [{"charges": "0/-1", "above_valence_band_eV": 1.77, "below_conduction_band_eV": 3.44, "kind": "hole localised at the defect"}], "formation_energy_with_fermi_level_at_valence_band_top_eV": {"+1": 4.05, "0": 3.2, "-1": 4.97}, "formation_energy_with_fermi_level_in_mid_gap_eV": 2.36, "growth_for_these_energies": {"favours_the_defect": "most", "chemical_potentials_from_elements_at_0_K_eV": {"Nd": -8.24, "Ti": -7.78}, "in_equilibrium_with": ["the phases into which the crystal would decompose, in its place", "O₂ gas at 1000 K and 1 bar", "solid SiO₂ from the Materials Project", "solid TiO₂ from the Materials Project", "solid Nd₂Si₂O₇ from the Materials Project"]}, "unpaired_electrons_outside_4f_shells": {"0": 1, "-1": 0}, "capture_of_a_carrier": {"charge_before": 0, "captures": "electron", "zero_phonon_line_eV": 3.44, "relaxation_energy_eV": 1.16, "mean_phonon_energy_meV": 80, "huang_rhys_factor": 14.6, "classical_barrier_to_nonradiative_capture_eV": 1.12, "emission_peak_if_radiative_eV": 2.28, "emission_width_at_300_K_eV": 0.75}}, "structure": {"cell": {"a": 9.615, "b": 8.729, "c": 5.312, "beta": 109.93}, "sites": [["Ti", "4e", 0, 0.1083, 0.25], ["Si", "8f", 0.2017, 0.4164, 0.2499], ["O", "8f", 0.1166, 0.0697, 0.6332], ["O", "8f", 0.1397, 0.2422, 0.2226], ["O", "8f", 0.1419, 0.4931, 0.9574]], "relaxed_in": "r²SCAN", "starting_structure": "a calculated one from the Materials Project"}, "ground_state": {"method": "r²SCAN", "program": "our DFT code", "energy_above_hull_meV_per_atom": 24, "magnetic_order": "none"}, "notes_on_the_results": {"notes": ["Aligned by the mean electrostatic potential, HSE06's valence-band top lies 0.80 eV below r²SCAN's, and its conduction-band bottom 0.57 eV above r²SCAN's, whose gap is 3.85 eV with the supercell's settings. Unless it is said below, a deep level stays put while those edges move, so its depth changes by that edge's shift.", "At the level (0/−1) the hole is localised on a single O (one with 1 Nd and 1 Si neighbours). Its energy is taken from the orbital that it empties, in the distorted cell with that orbital filled, since r²SCAN would spread it out, and moves with the valence-band top from r²SCAN to HSE06. It isn't known whether the defect can turn positive, since no starting structure put a second hole into the first one's distortion.", "At a charge of −1, it has 6 O at 2.20 to 2.47 Å, where Ti had 6 O at 1.82 to 2.13 Å. At a charge of 0 the defect has the localised hole. 78% of its orbital is on one O, with 10% on another O nearby. The first O's bond to Si, of 1.57 Å, lengthens by 0.07 Å, and its bond to Nd, of 2.20 Å, lengthens by 0.18 Å. The O moves 0.20 Å relative to those neighbours.", "These energies put the crystal 24 meV per atom above its competing phases of other formulas, which is within the functional's error, so it is taken as level with them, which narrows the chemical potentials' range or fixes them.", "At a charge of 0 the defect can capture an electron from the conduction-band bottom, which frees 3.44 eV. The atoms then move, by 2.0 amu^½ Å in mass-weighted distance, and give 1.16 eV to phonons, so the emission peaks at 2.28 eV. Of that relaxation, 0.35 eV is the correction for the cell's size, mostly for the ions' polarisation beyond it. The motion and its forces are only those within the cell. By the forces that set off that motion, the phonons' mean energy is 80 meV, and so the Huang–Rhys factor is 15. That makes the band 0.72 eV wide at half its height in the cold, and 0.75 eV at 300 K. The two states' parabolas cross 1.1 eV up, which is the classical barrier to capture without light. Any error in HSE06's gap passes into these energies. Stiff modes rule the phonons' mean energy, so the Huang–Rhys factor is a lower bound. This isn't the light of a transition within Nd's own d or f shells, which wasn't calculated. The electron is taken from its band's edge, though by this method it first traps itself in this crystal, by 0.75 eV, which would lower the zero-phonon line by as much. In our tests in GaN, this method's emission peaks were 0.15 to 0.9 eV too low.", "By this method a hole also traps itself in the perfect crystal, by 0.72 eV, so no more than the rest of its depth binds it to the defect.", "O₂ is taken as no richer than at 1000 K and 1 bar, and all else is at 0 K. With the Fermi level less than 0.25 eV below the conduction-band bottom its energy is below zero, so it would form until it had pushed the Fermi level back. The supercell's shape and volume were held, and the strain around this Nd reaches its images, so the formation energies may be too high or too low."]}, "run_times": {"this_property": ["Our DFT code, r²SCAN single point (18 atoms, 48 k-points): 3 s on 16 vCPUs (AMD EPYC).", "Our DFT code, HSE06 single point with band energies (18 atoms, 30 k-points, bands at 3 k-points): 72 s on 16 vCPUs (Intel Xeon).", "Our DFT code, r²SCAN single point with band energies (18 atoms, 96 k-points, bands at 4 k-points): 2 s on one H100 GPU.", "Our DFT code, r²SCAN DFPT Γ-point phonons, permittivity and Born charges with their ground state (18 atoms, 48 k-points, further k-points of its own for the field's response): 4 s on one H100 GPU.", "pydefect, finite-size charge corrections, 15 runs: 2 to 4 s each on 4 vCPUs (AMD EPYC), summing to 41 s.", "Its runs, timed or not, include those on the perfect crystal, and any on an element, but not those behind its hull of competing phases."]}}